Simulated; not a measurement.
{"formula": "PdAg2F", "space_group": "P-6m2", "property": "relaxed structure and formation energy", "method": {"name": "r²SCAN", "program": "dft", "known_error": "On compounds other than oxides and halides in our tests, it missed measured formation enthalpies by 0.06 eV per atom and volumes by 1.6% on average. Its competing phases and elements may have used any of our builds. Put on one zero, their energies agreed within 0.13 meV per atom in nine of ten, but about one magnetic run in fifty ended in another state."}, "notes": ["A learned potential took the relaxation's first steps, and DFT finished it. No distortion of lower symmetry was looked for, except any that an order of spins or orbitals brings, so the crystal may be unstable against one.", "The hull is built from a list of measured and predicted phases of these elements, in the same method. Most of those were relaxed by a learned potential and then loosely by DFT, which in a few left the potential's cell as it was.", "In our tests the cohesive energies of 22 transition metals missed by 0.4 eV per atom on average, and a compound carries its elements' errors in proportion.", "The states at the Fermi level are averaged over about 0.1 eV.", "The formation energy is relative to fcc Pd (ferromagnetic in r²SCAN, unlike the real metal; the moments lower that metal by about 10 meV per Pd atom), fcc Ag and F₂ molecules.", "Our list of phases has no other structure of this formula, so none was compared."], "values": {"formation_energy_eV_per_atom": -0.612, "energy_above_hull_meV_per_atom": 23, "cohesive_energy_eV_per_atom": 3.29, "band_gap_eV": 0.0, "states_at_fermi_level_per_eV_per_atom": 0.29, "unenhanced_sommerfeld_coefficient_mJ_per_K2_per_mol_of_atoms": 0.69, "density_g_per_cm3": 9.65, "volume_Å3_per_atom": 14.68, "magnetic_order": "none", "dimensions_of_bonding": 3, "is_polar": false, "nearest_neighbours_Å": {"Ag–F": 2.46, "Pd–Ag": 2.81}, "neighbours": {"Pd": "6 Ag at 2.81 Å and 6 Pd at 2.89 Å [anticuboctahedron]", "Ag": "3 F at 2.46 Å, 3 Pd at 2.81 Å and 6 Ag at 2.89 Å", "F": "6 Ag at 2.46 Å [distorted FAg₆ trigonal prism]"}, "lowest_mixture_of_other_formulas": [{"formula": "Ag2F", "space_group": "P-3m1", "share_of_atoms": 0.75, "formation_energy_eV_per_atom": -0.847, "structure_is_from": "the Materials Project"}, {"formula": "Pd", "share_of_atoms": 0.25}], "energy_above_that_mixture_meV_per_atom": 23}, "structure": {"cell": {"a": 2.889, "c": 8.124}, "sites": [["Pd", "1a", 0, 0, 0], ["Ag", "2h", "1/3", "2/3", 0.2782], ["F", "1b", 0, 0, 0.5]], "relaxed_in": "r²SCAN", "before_relaxation": {"source": "a calculated one from the Alexandria database", "space_group": "P-6m2", "cell": {"a": 2.933, "c": 8.235}, "sites": [["Pd", "1a", 0, 0, 0], ["Ag", "2h", "1/3", "2/3", 0.2771], ["F", "1b", 0, 0, 0.5]]}}, "notes_on_the_results": {"notes": ["Through its 3 F, Ag shares a face with 1 Ag, and corners with 12 Ag (Ag–F–Ag 72 to 140°). That count leaves out Pd.", "No lower state came from starting with parallel spins. The first, coarse run had moments, which died in the relaxation."]}, "run_times": {"relaxation_and_ground_state": ["The learned potential PET-MAD, first guess at the structure, which DFT may not use (4 atoms): 13 s on 4 vCPUs (AMD EPYC).", "r²SCAN single point, 4 runs (4 atoms): from 7 s (192 k-points, spin-polarised) to 12 s (720 k-points, spin-polarised, light settings) on 4 vCPUs (AMD EPYC), summing to 36 s.", "r²SCAN relaxation, 2 runs (4 atoms, 845 k-points, spin-polarised, 5 steps): 19 to 22 s each on 4 vCPUs (AMD EPYC).", "r²SCAN relaxation (4 atoms, 4,232 k-points, 6 steps): 13 s on 16 vCPUs (AMD EPYC).", "r²SCAN single point with band energies (4 atoms, 980 k-points, bands at 300 k-points): 14 s on 4 vCPUs (AMD EPYC).", "Together these used 10 vCPU-minutes."]}}